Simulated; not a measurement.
{"formula": "ScNiPdIn", "space_group": "F-43m", "property": "Bader charges", "method": {"name": "r²SCAN, with Bader's analysis of the density", "program": "our DFT code", "known_error": "In our tests on over 100 crystals, our DFT code's and VASP's mean charges of an element differed by 0.01 e in the median, and by about 0.3 e at most, in perchlorates, where our DFT code's match a calculation with all the electrons."}, "notes": ["A Bader charge is not an oxidation state: in a salt it's usually smaller, and in an alloy it also counts how the atoms share the space.", "Our own script averages the atoms' charges, and gives any maximum of the density on a bond between two like atoms of a non-metal or metalloid to those atoms.", "Electrons between the atoms, as in an electride, count as an atom's unless the density has a maximum there."], "values": {"mean_charges_e": {"Sc": 1.59, "Ni": -0.68, "Pd": -1.09, "In": 0.17}, "mean_basin_volumes_Å3": {"Sc": 10.4, "Ni": 16.5, "Pd": 20.4, "In": 18.0}}, "structure": {"cell": {"a": 6.392}, "sites": [["Sc", "4a", 0, 0, 0], ["Ni", "4c", 0.25, 0.25, 0.25], ["Pd", "4d", 0.75, 0.75, 0.75], ["In", "4b", 0.5, 0.5, 0.5]], "relaxed_in": "r²SCAN", "starting_structure": "a calculated one from the Open Quantum Materials Database"}, "ground_state": {"method": "r²SCAN", "program": "our DFT code", "energy_above_hull_meV_per_atom": 33, "magnetic_order": "none"}, "run_times": {"this_property": ["Our DFT code, r²SCAN single point with Bader charges (4 atoms, 15×15×15 k-mesh): 18 s on 4 vCPUs (AMD EPYC)."]}}